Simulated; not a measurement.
{"title": "HF turning OH into H₂O, on bare amorphous InGaZnO₄ (after 1 HF), with its F going to Zn", "sort": "an anion's removal by an acid", "process": "chemical etching, by neutral molecules or atoms in a vacuum, with no ions, light or solvent", "equation": "*Zn + *OH + HF(g) → *Zn–F + H₂O(g)", "notation": "A star marks an atom that is bound to the rest of the solid, a dot a dangling bond, and (g) one molecule or atom in the gas. A cation is written with every halogen that touches it, shared ones included, and without its other anions, so that isn't its valence.", "surface": "bare amorphous InGaZnO₄. The surface had already been through *Zn + *O + HF(g) → *Zn–F + *O–H. Each earlier step gave the lowest such product that a search found, whatever its barrier.", "molecules": ["HF, hydrogen fluoride"], "series": [{"series": "A molecule parts over two of the surface's atoms (the etchant: HF; the proton's relay: none; the earlier steps: 1 × HF on one anion; the atoms to which its halves are drawn: a cation and OH)", "what_changes": "the surface and its site", "here": "bare amorphous InGaZnO₄; Zn and OH"}, {"series": "A molecule parts over two of the surface's atoms (the etchant: HX; the proton's relay: none; the surface: bare amorphous InGaZnO₄; the earlier steps: 1 × HX on one O; the atoms to which its halves are drawn: Zn and OH)", "what_changes": "the halogen X", "here": "F"}], "method": {"slab": "The slab was cut from a glass that the learned potential PET-MAD-S 1.6 quenched from the melt, and that r²SCAN+rVV10 relaxed to zero stress. Its lower part is held, and carries three split water molecules. That potential placed the water, and annealed the slab, and r²SCAN+rVV10 then chose among several forms. For this record DFT relaxed all but the 49 held atoms of the slab's 95 (Ga₁₂In₁₂Zn₁₂H₇O₅₁F), in a periodic cell of 10.83 by 10.76 Å at 88° (1.16 nm²) that is 25 Å high.", "dft": "Plane-wave PAW DFT, with a cutoff of 570 eV (around which the plane waves fade out), the Γ point alone, Gaussian smearing of 0.01 eV and a dipole correction. Each gas is one molecule in a box, at the same cutoff. Structures were converged on r²SCAN+rVV10's own forces, to 0.03 eV/Å unless a doubt says otherwise, by our optimiser, in which a learned potential only chooses the next point. Each energy is then a single point with a search for lower electronic states, magnetic ones included. The values in HSE06-D3(BJ), rev-vdW-DF2, RPBE and ωB97M-V are such single points on r²SCAN+rVV10's structures, and not those methods' own minima or saddles. RPBE has no dispersion term, so can put a state that dispersion binds, as it does a large adsorbed molecule, far too high.", "search": "Paths were searched with the potential PET-MAD (PET-MAD-S 1.6, learned from r²SCAN without spin), with D3(BJ) added. From 1 choice of reacting atoms it relaxed 122 poses with the bonds half made, tried to climb from 3 of them to saddles, and drove the bonds from 26 other starts, and found 6 paths, repeats included. 3 of the lowest paths were then tried in DFT. The record gives one that runs downhill from the gas if there is one, and otherwise the lowest, preferring those without side reactions. Each saddle has a negative curvature in DFT, and was followed down on both sides. A lower path, or another reaction altogether, may exist. Any barrier between the gas and the path's start wasn't searched for in DFT. Beside those counts, a second search from 20 new starts, with another learned potential, offered DFT two further paths. The path that is given came from it. The lowest product was also sought by a second search, from new starts. DFT also relaxed an adsorbed form that an earlier search had met on this surface, for this step or another. That gave the adsorbed complex. DFT also relaxed another form of the surface before the step, which another step's search on this surface had reached.", "zero_point_terms": "They are harmonic, from the vibrations of 17 atoms at and around the reacting bonds, with all the others held.", "warnings": "The optimiser's points go through the program's interface for dynamics, which can warn of a trajectory's energy whenever the search jumps to an unrelated structure. A real change of electronic state at a given structure shows against its single point, and is then listed as a doubt."}, "known_errors": ["This sort of step hasn't been checked against measurements. Where 17 saddles from the same search were set against experiments, mostly for small molecules on silicon and metals, r²SCAN+rVV10's energy from the gas was off by 0.38 eV on average (70% of their mean size), and too low in 16.", "In a random 44 steps with a whole barrier, a harder search from another seed moved that by a mean 0.04 eV (3%), and lowered no highest saddle by over 0.05 eV, but in two it found only a barrier 0.3 or 0.5 eV (5 or 48%) higher. Of eight with a partial or stray path, it lowered one by 1.05 eV (75% of those barriers' mean). Of 11 with no barrier, it gave a saddle in one. ", "Energies are electronic ones, extrapolated to no smearing, with no zero-point, thermal or entropy terms and no spin–orbit coupling. They hold for this slab and coverage, and the slab's size wasn't varied for this case.", "A surface that earlier steps prepared may not be in its lowest form. "], "doubts": ["This is one patch of 1.2 nm² of one glass, whose sites differ from each other and from other patches'.", "Some of these results are doubtful; see the notes after them."], "reacting_bonds": {"mechanism_searched": "The molecule's F goes to Zn. Its H goes to OH, which leaves as H₂O.", "site_and_mechanism": "over two bonded atoms", "bonds_to_form": ["Zn62–F96", "O74–H97"], "bonds_to_break": ["F96–H97"], "bonds_free_to_break_or_stay": ["O74–Zn62", "O74–In64", "O74–Ga70"]}, "outcome": "Two saddles were found on the path. The step's largest rise is from the path's end to the products apart. In the adsorbed complex H97 is shared between the acid's own F96 and the surface's F94, at 1.18 and 1.09 Å, and F96 is also bonded to Zn62. That counts as adsorption, by a strong hydrogen bond.", "values": [{"quantity": "barrier", "definition": "The energy of saddle 2 less that of the adsorbed complex. It's the path's largest rise from a minimum to a later saddle. The path itself starts 0.65 eV above the latter, and no barrier between those two was calculated.", "eV": {"r²SCAN+rVV10": 0.78, "HSE06-D3(BJ)": 0.86, "rev-vdW-DF2": 0.84, "RPBE": 0.88, "ωB97M-V": 0.79}, "agreement": "The slab's 4 methods with dispersion span 0.08 eV, or 10% of r²SCAN+rVV10's value.", "zero_point_term_to_add_eV": {"r²SCAN+rVV10": 0.04}}, {"quantity": "saddle's energy from the gas", "definition": "The energy of saddle 2 less that of the reactants apart. It's negative where the saddle lies below the gas's level.", "eV": {"r²SCAN+rVV10": -0.13, "HSE06-D3(BJ)": 0.04, "rev-vdW-DF2": 0.06, "RPBE": 0.48, "ωB97M-V": 0.04}, "agreement": "The slab's 4 methods with dispersion disagree on the sign, and span 0.19 eV, or 146% of r²SCAN+rVV10's value. RPBE, without dispersion, has the opposite sign to r²SCAN+rVV10.", "zero_point_term_to_add_eV": {"r²SCAN+rVV10": 0.08}}, {"quantity": "reverse barrier, with further reactions", "definition": "The energy of saddle 2 less that of the path's end. It's the largest such rise on the way back from the path's end. It isn't that of the equation as written, since other bonds have changed too (in the path's end, O82–H95 formed, and O74–H95 parted).", "eV": {"r²SCAN+rVV10": 1.27, "HSE06-D3(BJ)": 1.22, "rev-vdW-DF2": 1.07, "RPBE": 1.01, "ωB97M-V": 1.41}, "agreement": "The slab's 4 methods with dispersion span 0.34 eV, or 27% of r²SCAN+rVV10's value.", "zero_point_term_to_add_eV": {"r²SCAN+rVV10": -0.05}}, {"quantity": "largest rise, with further reactions", "definition": "Each method's own largest rise from one state to a later one, between the reactants and the products, among the states that it calculated. In r²SCAN+rVV10 it's from the path's end to the products apart. It isn't that of the equation as written, since other bonds have changed too (in the path's end, O82–H95 formed, and O74–H95 parted).", "eV": {"r²SCAN+rVV10": 1.81, "HSE06-D3(BJ)": 1.67, "rev-vdW-DF2": 1.45, "RPBE": 0.88, "ωB97M-V": 1.84}, "agreement": "The slab's 4 methods with dispersion span 0.39 eV, or 22% of r²SCAN+rVV10's value.", "zero_point_term_to_add_eV": {"r²SCAN+rVV10": -0.13}}, {"quantity": "adsorption energy", "definition": "The energy of the adsorbed complex less that of the reactants apart. It's negative where the gas binds, before it reacts. Only places near the reacting sites were searched.", "eV": {"r²SCAN+rVV10": -0.92, "HSE06-D3(BJ)": -0.82, "rev-vdW-DF2": -0.78, "RPBE": -0.4, "ωB97M-V": -0.75}, "agreement": "The slab's 4 methods with dispersion agree on the sign, and span 0.17 eV, or 18% of r²SCAN+rVV10's value. RPBE, without dispersion, has the same sign as r²SCAN+rVV10.", "zero_point_term_to_add_eV": {"r²SCAN+rVV10": 0.04}}, {"quantity": "reaction energy"}, {"quantity": "reaction energy to the lowest product found"}, {"quantity": "reaction energy before anything leaves, with further reactions"}, {"quantity": "desorption energy of what leaves, with further reactions"}, {"quantity": "reaction energy, from a lower form of the surface"}], "rate_constants": {"about": "log₁₀ of rates in s⁻¹ over one saddle at one site, by harmonic transition-state theory. Each takes its method's energies, and r²SCAN+rVV10's quantum vibrations of the atoms that the zero-point terms cover, with those under 50 cm⁻¹ raised to that. The spread is that of the methods with dispersion. It isn't the whole error, since tunnelling, other paths, anharmonic motion and the other atoms' entropy are left out. None is given where a barrier is too low for the theory, or from a molecule that the method binds by under 3kT. They haven't been checked against measurements, and aren't rates of growth or etching.", "tables": [{"of": "From the gas over saddle 2. It's for a free site and an ideal gas at 1 Torr, and holds while adsorbed molecules mostly desorb again. None is given where they would mostly fill the site. The products lie above this saddle, so the whole step can be far slower.", "rates": [{"celsius": 250, "log10_per_second": {"r²SCAN+rVV10": 3.2, "HSE06-D3(BJ)": 1.5, "rev-vdW-DF2": 1.3, "RPBE": -2.7, "ωB97M-V": 1.5}, "spread_in_decades": 1.9}, {"celsius": 600, "log10_per_second": {"r²SCAN+rVV10": 2.9, "HSE06-D3(BJ)": 1.9, "rev-vdW-DF2": 1.7, "RPBE": -0.7, "ωB97M-V": 1.9}, "spread_in_decades": 1.2}]}, {"of": "From the adsorbed complex over saddle 2. The molecule can desorb instead, so this doesn't rank gases by how readily they react. The products lie above this saddle, so the whole step can be far slower.", "rates": [{"celsius": 25, "log10_per_second": {"r²SCAN+rVV10": -1.7, "HSE06-D3(BJ)": -2.9, "rev-vdW-DF2": -2.6, "RPBE": -3.3, "ωB97M-V": -1.7}, "spread_in_decades": 1.2}, {"celsius": 250, "log10_per_second": {"r²SCAN+rVV10": 4.4, "HSE06-D3(BJ)": 3.7, "rev-vdW-DF2": 3.9, "RPBE": 3.5, "ωB97M-V": 4.4}, "spread_in_decades": 0.7}, {"celsius": 600, "log10_per_second": {"r²SCAN+rVV10": 7.6, "HSE06-D3(BJ)": 7.2, "rev-vdW-DF2": 7.3, "RPBE": 7.1, "ωB97M-V": 7.6}, "spread_in_decades": 0.4}]}]}, "notes": ["The first search's path had its top at -0.13 eV from the reactants apart in r²SCAN+rVV10, and a saddle at which none of the step's bonds was clearly changing. So the search was repeated from another seed. That gave a path whose saddles and end reach +0.09 eV, and whose reaction energy, with any further reactions, is +0.41 eV. It was less sound or not clearly better, so this record gives the first. The first's reaction energy, with any further reactions, is +0.41 eV."], "states": {"about": "All of these are r²SCAN+rVV10's, unless a key names another method. An atom's number is its place in the cell, and a bonded neighbour is any atom within about 1.3 times the sum of the covalent radii, which at a saddle can be a mere contact. Energies count from the surface before the step, with any arriving gas far away. An imaginary wavenumber is from DFT's curvature along a direction that the optimiser's model gave, so its size is a lower limit. Stiff vibrations are the harmonic ones above 1300 cm⁻¹, of the atoms around the reacting bonds alone. A slab's gap and edges are those of the whole thin slab at its k-points, surface states and underside included, so they aren't the material's own. Where a molecule has no bound empty level, its LUMO is a state of its box. The dipole is the whole cell's, and is positive where its positive end is on top.", "in_order": [{"state": "the surface before the step", "is": "a minimum", "lengths_Å": {"O74–Zn62": 2.04, "O74–In64": 2.53, "O74–Ga70": 1.92}, "stiff_vibrations_per_cm": [2898], "bonded_neighbours_Å": {"Zn62": "F94 1.93, O71 1.96, O80 2.01, O74 2.04", "In64": "O68 2.08, O50 2.11, O52 2.12, O56 2.12, O74 2.53", "Ga70": "O77 1.79, O79 1.82, O56 1.88, O74 1.92", "O74": "H95 1.01, Ga70 1.92, Zn62 2.04, In64 2.53"}, "bader_charges_e": {"Zn62": 1.37, "In64": 1.92, "Ga70": 1.97, "O74": -1.3}, "gap_eV": {"r²SCAN+rVV10": 1.72, "HSE06-D3(BJ)": 2.86}, "band_edges_from_the_vacuum_eV": {"r²SCAN+rVV10": {"highest_filled": -7.14, "lowest_empty": -5.42}, "HSE06-D3(BJ)": {"highest_filled": -8.0, "lowest_empty": -5.15}}, "dipole_e_Å": -1.28}, {"state": "the arriving gas", "is": "a molecule of HF", "lengths_Å": {"F96–H97": 0.92}, "stiff_vibrations_per_cm": [4095], "bonded_neighbours_Å": {"F96": "H97 0.92", "H97": "F96 0.92"}, "bader_charges_e": {"F96": -0.72, "H97": 0.72}, "homo_lumo_gap_eV": {"r²SCAN+rVV10": 9.73, "HSE06-D3(BJ)": 10.74}}, {"state": "the adsorbed complex", "is": "a minimum off the path, the lowest that was found with the gas whole or only sharing its H, which may lie at another site", "energy_eV": -0.92, "lengths_Å": {"F96–H97": 1.18, "F96–Zn62": 1.9, "H97–F94": 1.09}, "stiff_vibrations_per_cm": [1682, 2761], "bonded_neighbours_Å": {"Zn62": "F96 1.90, O71 1.94, O80 1.99, O74 2.02", "F94": "H97 1.09, Zn73 1.99", "F96": "H97 1.18, Zn62 1.90", "H97": "F94 1.09, F96 1.18"}, "bader_charges_e": {"Zn62": 1.36, "F94": -0.77, "F96": -0.75, "H97": 0.73, "sum over the atoms from the gas": -0.02}, "gap_eV": {"r²SCAN+rVV10": 1.74, "HSE06-D3(BJ)": 2.88}, "dipole_e_Å": -1.43, "other_bonds_since_the_reactants": "F94–H97 formed, and Zn62–F94 parted"}, {"state": "the path's start", "is": "a minimum", "energy_eV": -0.27, "lengths_Å": {"Zn62–F96": 2.3, "O74–H97": 1.74, "F96–H97": 0.95, "O74–Zn62": 2.13, "O74–In64": 3.04, "O74–Ga70": 1.89}}, {"state": "saddle 1", "is": "a saddle", "energy_eV": -0.21, "lengths_Å": {"Zn62–F96": 2.06, "O74–H97": 1.38, "F96–H97": 1.02, "O74–Zn62": 2.58, "O74–In64": 3.08, "O74–Ga70": 1.86}, "angles_deg": {"H97–F96–Zn62": 84, "O74–Zn62–F96": 60, "F96–H97–O74": 157, "Zn62–O74–H97": 59, "In64–O74–H97": 140, "Ga70–O74–H97": 122}, "imaginary_wavenumber_per_cm": 59, "stiff_vibrations_per_cm": [1344, 2271, 2778], "bonded_neighbours_Å": {"Zn62": "F94 1.95, F96 2.06, O71 2.02, O80 2.02", "In64": "O68 2.06, O52 2.10, O50 2.10, O56 2.11", "Ga70": "O77 1.80, O79 1.83, O74 1.86, O56 1.91", "O74": "H95 1.02, Ga70 1.86", "F96": "H97 1.02, Zn62 2.06", "H97": "F96 1.02"}, "bader_charges_e": {"Zn62": 1.4, "In64": 1.9, "Ga70": 1.97, "O74": -1.31, "F96": -0.74, "H97": 0.71}, "gap_eV": {"r²SCAN+rVV10": 1.67, "HSE06-D3(BJ)": 2.8}, "dipole_e_Å": -1.48}, {"state": "intermediate 1", "is": "a minimum", "energy_eV": -0.4, "lengths_Å": {"Zn62–F96": 1.89, "O74–H97": 1.11, "F96–H97": 1.22, "O74–Zn62": 3.22, "O74–In64": 3.04, "O74–Ga70": 1.86}, "other_bonds_since_the_reactants": "Zn62–O66 formed, and Zn62–O71 parted"}, {"state": "saddle 2", "is": "a saddle", "energy_eV": -0.13, "lengths_Å": {"Zn62–F96": 1.84, "O74–H97": 1.03, "F96–H97": 1.39, "O74–Zn62": 3.95, "O74–In64": 4.07, "O74–Ga70": 1.88}, "angles_deg": {"H97–F96–Zn62": 130, "O74–Zn62–F96": 22, "F96–H97–O74": 152, "Zn62–O74–H97": 1, "In64–O74–H97": 64, "Ga70–O74–H97": 115}, "imaginary_wavenumber_per_cm": 57, "stiff_vibrations_per_cm": [1674, 2528, 2766], "bonded_neighbours_Å": {"Zn62": "F96 1.84, F94 1.95, O66 2.00, O80 2.05", "In64": "O68 2.05, O52 2.10, O50 2.11, O56 2.13", "Ga70": "O77 1.79, O79 1.85, O74 1.88, O56 1.93", "O74": "H97 1.03, H95 1.03, Ga70 1.88", "F96": "Zn62 1.84", "H97": "O74 1.03"}, "bader_charges_e": {"Zn62": 1.39, "In64": 1.91, "Ga70": 1.98, "O74": -1.27, "F96": -0.77, "H97": 0.68}, "gap_eV": {"r²SCAN+rVV10": 1.71, "HSE06-D3(BJ)": 2.85}, "dipole_e_Å": -1.28, "other_bonds_since_the_reactants": "Zn62–O66 formed, and Zn62–O71 parted"}, {"state": "the path's end", "is": "a minimum", "energy_eV": -1.4, "lengths_Å": {"Zn62–F96": 2.12, "O74–H97": 0.97, "F96–H97": 3.33, "O74–Zn62": 2.22, "O74–In64": 3.49, "O74–Ga70": 1.92}, "stiff_vibrations_per_cm": [3388, 3773], "bonded_neighbours_Å": {"Zn62": "F94 1.96, F96 2.12, O71 1.99, O80 2.07, O74 2.22", "In64": "O52 2.08, O68 2.10, O56 2.11, O50 2.13, F96 2.18", "Ga70": "O77 1.80, O79 1.86, O56 1.87, O74 1.92", "O74": "H97 0.97, Ga70 1.92, Zn62 2.22", "F96": "Zn62 2.12, In64 2.18, In59 2.20", "H97": "O74 0.97"}, "bader_charges_e": {"Zn62": 1.41, "In64": 1.97, "Ga70": 1.98, "O74": -1.24, "F96": -0.8, "H97": 0.58}, "gap_eV": {"r²SCAN+rVV10": 1.66, "HSE06-D3(BJ)": 2.79}, "dipole_e_Å": -1.11, "other_bonds_since_the_reactants": "In59–F96, In64–F96 and O82–H95 formed, and O74–H95 parted"}, {"state": "the surface after the step", "is": "a minimum", "lengths_Å": {"Zn62–F96": 1.96}, "bonded_neighbours_Å": {"Zn62": "F94 1.91, F96 1.96, O71 1.96, O80 2.00", "In64": "O68 2.09, O52 2.14, O50 2.14, O56 2.16, F96 2.14", "Ga70": "O77 1.78, O79 1.80, O56 1.87, O42 2.12", "F96": "Zn62 1.96, In64 2.14"}, "bader_charges_e": {"Zn62": 1.39, "In64": 1.98, "Ga70": 1.95, "F96": -0.78}, "gap_eV": {"r²SCAN+rVV10": 1.62, "HSE06-D3(BJ)": 2.72}, "band_edges_from_the_vacuum_eV": {"r²SCAN+rVV10": {"highest_filled": -7.47, "lowest_empty": -5.85}, "HSE06-D3(BJ)": {"highest_filled": -8.34, "lowest_empty": -5.63}}, "dipole_e_Å": -1.59, "other_bonds_since_the_reactants": "O42–Ga70 and In64–F96 formed"}, {"state": "the leaving gas", "is": "a molecule of H₂O", "lengths_Å": {"O74–H97": 0.96}, "stiff_vibrations_per_cm": [1642, 3810, 3914], "bonded_neighbours_Å": {"O74": "H97 0.96, H95 0.96", "H97": "O74 0.96"}, "bader_charges_e": {"O74": -1.14, "H97": 0.57}, "homo_lumo_gap_eV": {"r²SCAN+rVV10": 7.22, "HSE06-D3(BJ)": 7.97}}]}, "structures": {"about": "Positions in Å of the reacting groups and the atoms that hold them, with the vacuum along +z. The minima and saddles are r²SCAN+rVV10's. The slab is periodic in its plane, so two bonded atoms may be printed a cell apart.", "the path's start": "O50 12.34 2.48 12.43; O52 9.91 0.28 12.48; O56 8.99 3.35 13.49; In59 6.44 1.22 13.66; Zn62 9.15 0.06 16.01; In64 10.60 1.99 13.49; O66 7.11 -2.64 16.98; O68 11.78 1.50 15.10; Ga70 8.15 3.55 15.18; O71 7.37 -0.01 15.12; O74 9.07 2.19 16.10; O77 6.47 2.96 14.94; O79 8.79 5.15 15.78; O80 10.32 -1.09 14.78; O82 10.98 3.73 17.08; F94 10.36 -0.77 17.28; H95 9.85 2.65 16.56; F96 7.97 0.71 17.86; H97 8.17 1.54 17.44", "saddle 1": "O50 12.33 2.47 12.44; O52 9.92 0.27 12.49; O56 8.98 3.36 13.50; In59 6.48 1.26 13.65; Zn62 9.12 -0.23 16.13; In64 10.59 1.99 13.51; O66 7.33 -2.43 16.96; O68 11.77 1.50 15.12; Ga70 8.13 3.63 15.19; O71 7.43 0.01 15.06; O74 9.06 2.35 16.16; O77 6.46 3.01 14.93; O79 8.81 5.23 15.77; O80 10.34 -1.16 14.81; O82 11.02 3.79 17.12; F94 10.50 -0.87 17.34; H95 9.84 2.81 16.62; F96 8.22 0.76 17.68; H97 8.45 1.60 17.15", "saddle 2": "O50 12.28 2.40 12.36; O52 9.95 0.21 12.51; O56 8.99 3.36 13.66; In59 6.43 1.36 13.63; Zn62 9.43 -0.76 16.53; In64 10.57 1.94 13.52; O66 7.90 -2.01 16.83; O68 11.94 1.48 14.98; Ga70 8.00 3.87 15.22; O71 7.36 0.27 15.07; O74 8.53 3.08 16.84; O77 6.38 3.19 14.87; O79 8.88 5.45 15.60; O80 10.50 -1.30 14.87; O82 10.95 3.86 17.07; F94 10.92 -1.32 17.65; H95 9.47 3.41 17.08; F96 9.70 1.06 16.67; H97 8.77 2.09 16.78", "the path's end": "O50 12.33 2.51 12.50; O52 10.22 0.16 12.42; O56 9.13 3.59 13.62; In59 6.38 1.07 13.79; Zn62 8.86 0.08 15.84; In64 10.47 1.98 13.39; O66 6.83 -2.93 17.07; O68 11.52 1.52 15.15; Ga70 8.12 3.47 15.19; O71 6.90 -0.10 15.52; O74 8.83 2.22 16.46; O77 6.42 2.95 14.93; O79 8.73 5.08 15.88; O80 10.19 -1.10 14.77; O82 11.04 3.84 17.11; F94 9.91 -0.77 17.26; H95 10.29 3.20 17.11; F96 8.55 1.19 14.07; H97 8.24 2.22 17.22"}, "notes_on_the_results": {"doubts": ["The path's start lies 0.65 eV above the adsorbed complex. No path up to it was converged, so a higher saddle may lie there.", "By the path's end, O82–H95 formed, and O74–H95 parted too. The equation doesn't show that, and the energies include it.", "At saddle 2 none of the step's own bonds is clearly forming or breaking: each is either well beyond a bond's length or little changed by the unstable mode, in which F96 moves most. So it's either a very loose saddle or that of another motion on the way, such as a group's turning. Values that rest on it are this path's, and a better path may lie lower."]}, "run_times": ["search for the lowest product with the learned potential PET-MAD and D3(BJ), 2 runs (95 to 97 atoms): 154 to 475 s each on 16 vCPUs (AMD EPYC, Intel Xeon).", "r²SCAN+rVV10 relaxation, with the learned potential PET-MAD choosing the steps, 18 runs (93 to 97 atoms): 27 to 379 s each on 16 vCPUs (AMD EPYC, AMD EPYC 9755, Intel Xeon).", "r²SCAN+rVV10 single point, with a search for lower electronic states, 28 runs (93 to 97 atoms): 41 to 143 s each on 16 vCPUs (AMD EPYC, AMD EPYC 9755, Intel Xeon, Intel Xeon Platinum 8259CL).", "r²SCAN+rVV10 relaxation of a molecule in the DFT code, with the learned potential PET-MAD choosing the steps, 3 runs (2 to 3 atoms): 11 to 35 s each on 8 vCPUs (AMD EPYC, AMD EPYC 9755).", "r²SCAN+rVV10 single point of a molecule in the DFT code, with a search for lower electronic states, 3 runs (2 to 3 atoms): 14 to 26 s each on 8 vCPUs (AMD EPYC, AMD EPYC 9755).", "relaxations with the learned potential PET-MAD and D3(BJ), 2 runs (94 to 95 atoms): 121 to 253 s each on 8 vCPUs (AMD EPYC).", "search for the step's paths with the learned potential PET-MAD and D3(BJ), 2 runs (97 atoms): 3,856 to 5,798 s each on 16 vCPUs (Intel Xeon).", "starts for a second search with the learned potential PET-MAD and D3(BJ), 2 runs (97 atoms): 189 to 272 s each on 8 vCPUs (AMD EPYC).", "searches for saddles and their ends with a learned potential, and not DFT, 2 runs (97 atoms): 38 to 67 s each on one shared H100.", "single points on a second search's paths with the learned potential PET-MAD and D3(BJ) (97 atoms): 203 s on 4 vCPUs (AMD EPYC).", "r²SCAN+rVV10 search for saddles and their ends in the DFT code, with the learned potential PET-MAD choosing the steps, 2 runs (97 atoms): 764 to 1,506 s each on 16 vCPUs (AMD EPYC, AMD EPYC 9755).", "first guesses at the step's saddles with the learned potential PET-MAD and D3(BJ) (97 atoms): 302 s on 16 vCPUs (Intel Xeon).", "relaxations with a learned potential, and not DFT (94 atoms): 26 s on one shared H100.", "checks of the proposed structures with the learned potential PET-MAD and D3(BJ) (97 atoms): 22 s on 8 vCPUs (Intel Xeon).", "rev-vdW-DF2 single point, with a search for lower electronic states, 3 runs (94 to 95 atoms): 35 to 49 s each on 16 vCPUs (AMD EPYC, Intel Xeon).", "RPBE single point, with a search for lower electronic states, 3 runs (94 to 95 atoms): 28 to 51 s each on 16 vCPUs (AMD EPYC, Intel Xeon).", "HSE06-D3(BJ) single point, with a search for lower electronic states, 2 runs (94 to 95 atoms): 13 s each on one H200.", "ωB97M-V single point, with a search for lower electronic states, 2 runs (94 to 95 atoms): 22 to 24 s each on one H200.", "rev-vdW-DF2 single point of a molecule in the DFT code, with a search for lower electronic states, 3 runs (2 to 3 atoms): 9 to 24 s each on 8 vCPUs (AMD EPYC, AMD EPYC 9755).", "RPBE single point of a molecule in the DFT code, with a search for lower electronic states, 3 runs (2 to 3 atoms): 6 to 12 s each on 8 vCPUs (AMD EPYC, AMD EPYC 9755, Intel Xeon).", "HSE06-D3(BJ) single point of a molecule in the DFT code, with a search for lower electronic states, 3 runs (2 to 3 atoms): 10 to 21 s each on 8 vCPUs (AMD EPYC, AMD EPYC 9755).", "ωB97M-V single point of a molecule in the DFT code, with a search for lower electronic states, 3 runs (2 to 3 atoms): 30 to 76 s each on 8 vCPUs (AMD EPYC, AMD EPYC 9755, Intel Xeon).", "rev-vdW-DF2 single points on 5 structures in the DFT code, with a search for lower electronic states, 2 runs (97 atoms): 360 to 386 s each on 16 vCPUs (AMD EPYC 9755).", "RPBE single points on 5 structures in the DFT code, with a search for lower electronic states, 2 runs (97 atoms): 218 to 223 s each on 16 vCPUs (AMD EPYC 9755).", "HSE06-D3(BJ) single points on 5 structures in the DFT code, with a search for lower electronic states, 2 runs (97 atoms): 65 to 72 s each on one H100.", "ωB97M-V single points on 5 structures in the DFT code, with a search for lower electronic states, 2 runs (97 atoms): 110 to 111 s each on one H100.", "r²SCAN+rVV10 force constants by finite differences in the DFT code, 10 runs (94 to 97 atoms): 1,147 to 1,501 s each on 16 vCPUs (AMD EPYC 9755).", "r²SCAN+rVV10 force constants by finite differences in the DFT code, 3 runs (2 to 3 atoms): 25 to 77 s each on 8 vCPUs (AMD EPYC, AMD EPYC 9755).", "single points on a second search's paths with the learned potential PET-MAD and D3(BJ) (97 atoms): 133 s on 8 vCPUs (AMD EPYC).", "HSE06-D3(BJ) single point, with a search for lower electronic states (95 atoms): 15 s on one H100.", "ωB97M-V single point, with a search for lower electronic states (95 atoms): 27 s on one H100."]}